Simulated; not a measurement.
{"formula": "TiV4Al", "space_group": "Cmmm", "property": "plasma frequency and Fermi velocity", "method": {"name": "r²SCAN", "program": "The DFT code and BoltzTraP2 26.3.1", "known_error": "In our tests on 28 metals, its plasma frequencies missed the measured ones by 13% in the median and were mostly too high, most of all in the magnets Fe and FeSn, at 1.7 and 2.6 times the measured."}, "notes": ["BoltzTraP2 interpolated the bands from 216 irreducible k-points. The sums over the Fermi surface are at 300 K, without spin–orbit coupling. The plasma frequency is Drude's, unscreened. All electrons are taken to have one mean free path λ, which isn't calculated. Correlations that make electrons heavier are left out.", "These are the figures of the magnetic order that is given, and can change much with that order.", "The remaining notes are on the crystal's structure and ground state.", "r²SCAN can give a metal moments that are too large, or that the real one lacks, and can choose the wrong order.", "r²SCAN's large moments on V made several metals' volumes over 5% too large in our tests."], "values": {"plasma_frequency_eV": 2.58, "rms_fermi_velocity_1e5_m_per_s": 2.26, "resistivity_times_mean_free_path_1e-16_ohm_m2": 18.1, "lowest_plasma_frequency_eV": 1.76, "highest_plasma_frequency_eV": 3.06, "resistivity_times_mean_free_path_along_best_axis_1e-16_ohm_m2": 12.9, "resistivity_times_mean_free_path_along_worst_axis_1e-16_ohm_m2": 37.3}, "structure": {"cell": {"a": 4.37, "b": 9.288, "c": 4.376}, "sites": [["Ti", "2a", 0, 0, 0], ["V", "4i", 0, 0.3176, 0], ["V", "4j", 0, 0.1729, 0.5], ["Al", "2c", 0.5, 0, 0.5]], "relaxed_in": "r²SCAN", "starting_structure": "a calculated one from the Alexandria database"}, "ground_state": {"method": "r²SCAN", "program": "dft", "energy_above_hull_meV_per_atom": 62, "magnetic_order": "antiferromagnetic"}, "notes_on_the_results": {"notes": ["The plasma frequency is 3.06 eV along a, 2.74 along c and 1.76 along b, with a root mean square of 2.58. On their own k-mesh, these sums have 0.74 states per eV and atom at the Fermi level.", "The resistivity times λ is 12.9 × 10⁻¹⁶ Ω m² along a, 16.2 along c and 37.3 along b, with a harmonic mean of 18.1."]}, "run_times": {"this_property": ["r²SCAN single point with band energies, 3 runs (12 atoms, 486 k-points, spin-polarised): from 30 s (bands at 90 k-points) to 43 s (bands at 320 k-points) on 16 vCPUs (AMD EPYC), summing to 1.8 min.", "BoltzTraP2, band interpolation and Boltzmann transport, 2 runs (12 atoms, 20 bands): 10 s (90 irreducible k-points) and 10 s (216 irreducible k-points) on 4 vCPUs (AMD EPYC).", "Together these used 29 vCPU-minutes."]}}